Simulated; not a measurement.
{"material": "amorphous SiO₂/largely crystalline HfO₂ with an oxide layer of 50% Gd and 50% Tm", "family": "dipole layers between amorphous silica and largely crystalline hafnia", "design": {"dopant": "Tm", "codopant": "Gd", "share": 50}, "added_cations_1e14_per_cm2": {"Gd": 3.63, "Tm": 3.63}, "method": "Learned potentials made this structure. NEP89 quenched the two films, and PET-MAD relaxed them, and then, with every mass set to 25 u, melted the middle of the stack at 5000 K, held it at 3200 K for 4.5 ps, cooled it to 1400 K in 9 ps and then to 100 K, and relaxed it. r²SCAN in VASP at 420 eV (PAW, Γ point, dipole correction) then relaxed it for up to 12 steps, towards 0.12 eV/Å. Atoms tagged 0 stayed where the potentials put them, and those tagged 2 moved as one body. A threshold shift is the vacuum step of a blank, which is the same stack with a layer of HfO₂, less this stack's. The learned potential is poor for open 4f shells, so it melted Y in place of Gd, and only the DFT relaxation tells the two apart. There Gd is trivalent, with its 4f electrons held in the core, so their levels are left out of the gap. The learned potential is poor for open 4f shells, so it melted Lu in place of Tm, and only the DFT relaxation tells the two apart. There Tm is trivalent, with its 4f electrons held in the core, so their levels are left out of the gap. Our DFT code has no PAW file of Eu, Gd or Yb with 4f in the core, so VASP calculated these cells. The undoped ones are our DFT code's.", "check_against_measurements": "This method missed its check: for six elements, differences between mean shifts were 0.32 V off, where 0.25 was allowed and predicting no change gives 0.44. That supports a large change's direction, and not its size. The other quantities are unchecked. Measured with Gd alone, in other stacks: about −0.35 V from a cap of unknown dose, though +0.11 V without the gate's silicon overlayer (Caraveo-Frescas et al., Applied Physics Letters, 2012). No measured shift was compared for Tm.", "limits": "There is no silicon channel, gate metal or fixed charge, and the layer was put at the interface by hand. The potentials have no explicit long-range electrostatics. PET-MAD's energies favour large dipoles more than r²SCAN's do, so it probably exaggerates differences between layers. The slab's free faces can set its gap. The melt's height is fixed by an assumed volume for each oxide, which the added thickness mostly repeats.", "note": "This is one small glass. Its step scatters from glass to glass by 0.6 to 1.2 V, depending on the layer, so only the mean of many is a prediction. A state's shares are of its weight inside VASP's PAW spheres, and another division would give other shares.", "caution": "Some of these results are doubtful; see the notes after them.", "zero_of_the_shifts": "The blank only adds HfO₂ to HfO₂, which should shift nothing, yet its vacuum step lies 0.26 ± 0.05 V from that of the stack with no layer, for an unknown cause. So the zero of these shifts is unsure by about that much, and those from the blank were mostly more negative than the measured ones.", "threshold_shift_of_all_cells_V": {"mean": -0.281, "standard_error": 0.082, "cells": 128, "mean_from_the_stack_with_no_layer": -0.016}, "r2SCAN": {"vacuum_step_hafnia_less_silica_eV": -1.145, "slab_gap_eV": 4.529, "highest_filled_state_shares": {"O": 0.93, "Si": 0.0, "Hf": 0.04, "Tm": 0.01, "Gd": 0.02}, "lowest_empty_state_shares": {"O": 0.14, "Si": 0.0, "Hf": 0.85, "Tm": 0.0, "Gd": 0.0}, "threshold_shift_V": -0.463, "largest_force_left_eV_per_angstrom": 0.127, "dopants": {"Gd": {"effective_coordination_number": 5.6, "oxygen_bond_angstrom": 2.284, "share_of_its_oxygens_on_Si": 0.45, "share_of_its_oxygens_on_Hf": 0.64}, "Tm": {"effective_coordination_number": 5.7, "oxygen_bond_angstrom": 2.225, "share_of_its_oxygens_on_Si": 0.5, "share_of_its_oxygens_on_Hf": 0.67}}, "Si_O_Si_bridges": 39, "oxygens_on_one_Si": 18, "O_O_bonds": 0}, "structure_from_the_learned_potentials": {"cell_angstrom": [10.5, 10.5, 29.0], "elements": "O O O Si O Si O Si O O O Si Si O Si O Si O O Si O O O Si Si O O O Si Si O Si O Si O Si O Si O Si O O Si O Si O O O O Si O O O O O O O O O O Si O Si O Si O O O O O Si O Hf Hf O Hf O O O O O O Hf O Hf Hf O Hf O Hf O O O O O Hf Hf Hf O O Hf O Hf O O O O Hf Hf O O O Hf O O O Hf O O Hf O O O Hf O O O O O O Hf O Hf O O O Hf O O Hf O O Hf O O O O Tm Gd Gd Gd O O Tm O Tm O O O O Tm O O Gd", "tags": "11101001101000111110100100000011100101010110010010110101001111001000111022211212212212111122111211121212112121212212112221222121211121221212122111111111111111111111", "positions_angstrom": [[2.709, 5.886, 10.026], [4.376, 3.15, 13.785], [4.856, 0.342, 9.881], [3.048, 6.274, 8.488], [5.543, 5.561, 9.597], [3.704, 4.766, 6.022], [3.866, 1.414, 7.533], [3.423, 2.856, 15.176], [10.461, 1.274, 13.884], [5.513, 8.206, 5.408], [9.423, 9.505, 14.241], [8.765, 9.824, 6.34], [5.03, 0.634, 8.35], [2.208, 0.648, 5.584], [3.627, 0.334, 10.899], [6.228, 8.27, 12.717], [5.614, 7.078, 9.019], [6.828, 5.408, 14.412], [8.776, 1.79, 9.782], [8.962, 6.721, 6.532], [7.083, 3.612, 16.147], [8.94, 5.704, 7.811], [10.147, 10.12, 5.496], [2.68, 5.843, 11.667], [7.987, 1.631, 8.327], [7.657, 6.452, 5.561], [0.04, 3.918, 8.968], [5.44, 9.821, 7.458], [5.764, 9.775, 5.851], [8.961, 4.293, 8.608], [6.937, 5.934, 11.738], [7.114, 7.533, 11.525], [0.704, 1.331, 9.24], [3.611, 1.467, 5.932], [2.461, 5.691, 5.419], [7.577, 3.969, 14.607], [8.666, 0.412, 7.53], [5.233, 9.599, 13.029], [1.766, 6.825, 7.666], [1.058, 10.257, 9.16], [6.324, 6.992, 7.605], [7.877, 4.384, 9.888], [4.093, 3.23, 12.17], [6.371, 1.542, 8.4], [6.106, 6.777, 6.0], [4.449, 9.052, 14.316], [8.414, 3.063, 7.678], [5.112, 5.533, 5.596], [2.428, 10.236, 10.029], [1.471, 6.856, 6.057], [6.45, 7.965, 10.095], [0.168, 9.108, 9.88], [4.819, 0.511, 5.256], [2.764, 4.203, 12.01], [8.879, 8.308, 6.936], [5.475, 3.709, 11.388], [3.632, 4.993, 7.643], [3.628, 3.132, 5.61], [3.826, 6.476, 12.606], [0.042, 2.845, 11.464], [0.405, 10.188, 14.044], [8.656, 7.947, 11.682], [1.202, 9.896, 6.002], [1.726, 8.403, 5.523], [6.484, 4.794, 10.658], [1.096, 9.805, 7.607], [4.09, 7.516, 8.686], [7.354, 10.024, 5.524], [7.345, 2.688, 13.697], [3.538, 1.802, 11.59], [10.312, 2.487, 9.935], [10.402, 6.494, 5.79], [4.127, 9.24, 23.31], [9.384, 9.235, 23.322], [5.274, 0.486, 23.744], [0.244, 7.308, 17.942], [1.719, 4.012, 20.076], [0.348, 2.234, 21.926], [4.245, 7.719, 16.363], [5.599, 5.738, 21.925], [5.27, 3.989, 23.74], [4.751, 8.792, 18.987], [4.123, 5.736, 23.31], [8.13, 2.235, 21.739], [5.76, 0.179, 18.599], [1.465, 0.486, 22.208], [6.857, 4.052, 19.859], [5.728, 7.53, 17.722], [4.156, 3.724, 19.26], [8.277, 2.222, 19.52], [0.35, 9.236, 21.927], [8.125, 5.738, 21.739], [6.994, 0.428, 20.155], [7.186, 9.201, 18.081], [6.456, 2.069, 18.136], [1.46, 7.485, 22.204], [5.726, 4.065, 17.99], [2.893, 2.256, 19.628], [9.797, 9.214, 17.922], [2.834, 0.491, 23.683], [0.124, 8.127, 11.554], [0.027, 7.481, 23.738], [2.948, 9.336, 19.61], [5.269, 7.487, 23.741], [1.82, 2.242, 17.988], [9.411, 0.486, 19.803], [8.088, 0.487, 23.701], [8.244, 5.701, 19.608], [4.124, 2.236, 23.312], [2.201, 9.439, 17.737], [2.873, 5.733, 21.721], [1.672, 5.807, 18.004], [1.461, 3.984, 22.205], [2.878, 9.247, 21.722], [1.474, 9.906, 15.204], [5.605, 9.239, 21.931], [8.492, 9.151, 19.671], [7.064, 7.436, 20.073], [2.83, 3.988, 23.678], [9.382, 2.232, 23.322], [0.345, 5.734, 21.922], [9.522, 5.637, 17.883], [8.084, 7.487, 23.696], [6.715, 3.987, 22.221], [0.027, 3.983, 23.74], [6.933, 7.648, 15.926], [2.877, 2.234, 21.722], [9.475, 2.224, 17.892], [2.831, 7.488, 23.673], [2.05, 7.512, 19.963], [2.965, 5.628, 19.514], [9.628, 7.39, 19.669], [9.379, 5.733, 23.321], [4.623, 5.968, 18.459], [8.084, 3.986, 23.695], [8.134, 9.244, 21.74], [3.38, 9.701, 15.955], [0.031, 0.484, 23.742], [4.125, 0.671, 19.589], [6.719, 0.488, 22.225], [0.89, 9.538, 12.63], [5.604, 2.237, 21.932], [6.714, 7.488, 22.222], [1.656, 0.441, 20.069], [6.995, 5.774, 17.833], [4.43, 3.413, 16.367], [9.375, 3.949, 19.867], [8.346, 5.988, 16.078], [0.408, 0.562, 18.172], [5.151, 6.885, 14.356], [0.417, 3.394, 13.492], [5.121, 10.474, 16.717], [1.182, 6.466, 11.985], [8.249, 0.774, 13.59], [9.877, 7.418, 16.142], [5.945, 1.676, 15.551], [6.147, 0.367, 13.286], [7.745, 0.588, 15.559], [9.19, 4.369, 14.659], [1.975, 3.484, 14.976], [8.45, 9.172, 16.164], [3.561, 1.234, 15.262], [4.047, 9.723, 11.964], [0.35, 3.906, 18.223]]}, "structure_after_r2SCAN": {"cell_angstrom": [10.5, 10.5, 29.0], "elements": "O O O Si O Si O Si O O O Si Si O Si O Si O O Si O O O Si Si O O O Si Si O Si O Si O Si O Si O Si O O Si O Si O O O O Si O O O O O O O O O O Si O Si O Si O O O O O Si O Hf Hf O Hf O O O O O O Hf O Hf Hf O Hf O Hf O O O O O Hf Hf Hf O O Hf O Hf O O O O Hf Hf O O O Hf O O O Hf O O Hf O O O Hf O O O O O O Hf O Hf O O O Hf O O Hf O O Hf O O O O Tm Gd Gd Gd O O Tm O Tm O O O O Tm O O Gd", "tags": "11101001101000111110100100000011100101010110010010110101001111001000111022211212212212111122111211121212112121212212112221222121211121221212122111111111111111111111", "positions_angstrom": [[2.712, 5.796, 9.993], [4.408, 3.008, 13.737], [4.909, 0.406, 9.894], [3.048, 6.274, 8.488], [5.541, 5.538, 9.582], [3.704, 4.766, 6.022], [3.866, 1.414, 7.533], [3.68, 2.433, 15.172], [10.634, 0.983, 13.736], [5.513, 8.206, 5.408], [9.945, 9.033, 13.687], [8.765, 9.824, 6.34], [5.03, 0.634, 8.35], [2.208, 0.648, 5.584], [3.662, 0.25, 10.88], [6.38, 8.129, 12.655], [5.613, 7.058, 9.013], [7.053, 4.866, 14.197], [8.801, 1.767, 9.764], [8.962, 6.721, 6.532], [7.454, 3.055, 15.906], [8.94, 5.704, 7.811], [10.147, 10.12, 5.496], [2.729, 5.773, 11.623], [7.987, 1.631, 8.327], [7.657, 6.452, 5.561], [0.04, 3.918, 8.968], [5.44, 9.821, 7.458], [5.764, 9.775, 5.851], [8.961, 4.293, 8.608], [6.963, 5.87, 11.704], [7.242, 7.451, 11.427], [0.738, 1.327, 9.16], [3.611, 1.467, 5.932], [2.461, 5.691, 5.419], [7.831, 3.464, 14.354], [8.666, 0.412, 7.53], [5.276, 9.349, 12.942], [1.766, 6.825, 7.666], [1.085, 10.246, 9.168], [6.324, 6.992, 7.605], [7.867, 4.343, 9.87], [4.098, 3.132, 12.144], [6.371, 1.542, 8.4], [6.106, 6.777, 6.0], [4.426, 8.642, 14.108], [8.414, 3.063, 7.678], [5.112, 5.533, 5.596], [2.525, 10.227, 9.899], [1.471, 6.856, 6.057], [6.505, 7.928, 10.053], [0.215, 9.218, 10.083], [4.819, 0.511, 5.256], [2.744, 4.116, 12.026], [8.879, 8.308, 6.936], [5.451, 3.648, 11.346], [3.632, 4.993, 7.643], [3.628, 3.132, 5.61], [3.993, 6.291, 12.452], [0.116, 2.726, 11.407], [0.819, 10.014, 13.911], [8.765, 7.874, 11.572], [1.202, 9.896, 6.002], [1.726, 8.403, 5.523], [6.468, 4.735, 10.627], [1.096, 9.805, 7.607], [4.09, 7.516, 8.686], [7.354, 10.024, 5.524], [7.582, 2.193, 13.444], [3.499, 1.691, 11.632], [10.344, 2.455, 9.877], [10.402, 6.494, 5.79], [4.685, 8.583, 22.971], [9.942, 8.578, 22.983], [5.831, -0.17, 23.405], [0.748, 6.715, 17.568], [2.224, 3.36, 19.714], [0.905, 1.578, 21.587], [4.752, 7.235, 16.14], [6.157, 5.082, 21.586], [5.828, 3.332, 23.4], [5.275, 8.198, 18.72], [4.681, 5.079, 22.971], [8.687, 1.578, 21.4], [6.262, -0.416, 18.322], [2.022, -0.17, 21.869], [7.399, 3.438, 19.582], [6.221, 6.939, 17.469], [4.678, 3.114, 19.041], [8.818, 1.594, 19.162], [0.908, 8.58, 21.588], [8.683, 5.081, 21.4], [7.521, -0.241, 19.839], [7.654, 8.635, 17.736], [6.968, 1.457, 17.874], [2.017, 6.828, 21.865], [6.234, 3.495, 17.792], [3.416, 1.624, 19.314], [10.22, 8.552, 17.597], [3.391, -0.166, 23.344], [0.268, 8.201, 11.781], [0.584, 6.824, 23.398], [3.465, 8.692, 19.327], [5.827, 6.83, 23.402], [2.414, 1.552, 17.645], [9.914, -0.139, 19.442], [8.646, -0.17, 23.362], [8.826, 5.075, 19.276], [4.682, 1.579, 22.973], [2.614, 8.654, 17.481], [3.43, 5.076, 21.382], [2.197, 5.243, 17.679], [2.019, 3.328, 21.866], [3.436, 8.591, 21.383], [1.584, 9.758, 15.308], [6.162, 8.583, 21.592], [8.983, 8.521, 19.333], [7.603, 6.82, 19.734], [3.388, 3.331, 23.339], [9.939, 1.575, 22.983], [0.902, 5.077, 21.583], [10.05, 5.051, 17.511], [8.642, 6.83, 23.356], [7.273, 3.33, 21.882], [0.584, 3.327, 23.401], [7.408, 7.108, 15.646], [3.435, 1.578, 21.382], [9.964, 1.583, 17.497], [3.388, 6.832, 23.334], [2.6, 6.861, 19.702], [3.456, 4.99, 19.202], [10.161, 6.764, 19.327], [9.937, 5.076, 22.982], [5.123, 5.356, 18.172], [8.641, 3.329, 23.356], [8.691, 8.588, 21.401], [3.692, 9.306, 15.801], [0.589, -0.173, 23.403], [4.626, 0.036, 19.296], [7.277, -0.169, 21.886], [1.576, 9.502, 12.574], [6.162, 1.58, 21.592], [7.272, 6.831, 21.883], [2.18, -0.21, 19.739], [7.509, 5.192, 17.584], [4.83, 2.846, 16.275], [9.909, 3.308, 19.439], [8.776, 5.435, 15.796], [0.91, -0.094, 17.774], [5.47, 6.464, 14.129], [0.765, 3.089, 13.4], [5.423, 9.998, 16.493], [1.296, 6.509, 11.991], [8.458, 0.303, 13.205], [10.372, 6.848, 15.753], [6.293, 1.151, 15.338], [6.2, 0.09, 13.304], [8.099, -0.045, 15.181], [9.443, 3.898, 14.36], [2.176, 3.025, 15.206], [8.923, 8.607, 15.821], [3.855, 0.804, 15.033], [4.19, 9.557, 11.804], [0.926, 3.27, 17.718]]}, "notes_on_the_results": {"known_limit": "Where our DFT code holds a lanthanide's 4f shell in the core, it uses pslibrary's PAW files with an added f projector. That projector was set by agreement with VASP, so a repeat in VASP isn't wholly independent. "}, "run_times": ["melt and quench of 2 cells with the learned potential PET-MAD, 64 runs (164 atoms): 3,252 to 5,712 s each on 4 vCPUs (AMD EPYC, Intel Xeon).", "r²SCAN relaxation in VASP, 128 runs (164 atoms): 1,380 to 11,804 s each on 16 vCPUs (AMD EPYC, Intel Xeon).", "HSE06 single point in VASP, 4 runs (164 atoms): 1,364 to 2,276 s each on 16 vCPUs (AMD EPYC)."]}